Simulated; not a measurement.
{"formula": "Ba2CaPtO6", "space_group": "Fm-3m", "property": "orbital make-up of the electronic states", "method": {"name": "r²SCAN, with Löwdin's projections of the states", "program": "our DFT code", "known_error": "In our tests on 61 crystals, our DFT code and VASP agreed within 0.05 eV on a centre and 1 point on a share nine times in ten, but another choice of orbitals often changes a share by 10 to 60% of itself, and typically moves a centre by 0.1 eV, or by 0.3 for an early metal's d and 0.7 for a metal's p."}, "notes": ["Our DFT code projects the states on free atoms' orbitals, made orthogonal by Löwdin's method, and our own script averages over energy, so counts and shares are approximate.", "A shell's centre is the mean energy of the middle 80% of its filled states, over all its element's atoms, and its marks are the means around their 10% and 90% points. Its count includes its share of the bonds, so a formally empty shell has one too.", "What a shell has below the lowest energy that is counted, as in the 2s bands of N, O and F, is left out, so its count can be short.", "Energies are from the Fermi level, and states are counted down to −12 eV, or −17 for Ba 5p. A shell may have gaps between its marks, so its centre is a mean and needn't be a level. Weight in a distant band can pull a mark far out, and the centre too.", "Densities of states are of both spins, and are converged to about 5%, except beside narrow peaks and in dips. Those at the Fermi level are averaged over about 0.1 eV, so beside a steep edge they take in its tail.", "The rest of the states lies in shells that aren't named, such as most elements' outer s, or in no orbital, as between the atoms. Most metals' empty p shells aren't projected on, so their neighbours' counts and shares take in part of that weight.", "The empty d shells of Ba and Ca are projected on for the shares, and not for the counts.", "The d shells of Ba and Ca are wide enough to take in part of the neighbours' states, so their weight at the Fermi level can be too high.", "These states are calculated without spin–orbit coupling, which would split Ba 5p and Pt 5d.", "The remaining notes are on the crystal's structure and ground state.", "Without a U, r²SCAN can turn an insulating oxide or halide with moments into a metal.", "The magnetic orders were compared without spin–orbit coupling, which is strong on Pt, and can change which is lowest.", "r²SCAN can give a metal moments that are too large, or that the real one lacks, and can choose the wrong order."], "caution": "The crystal's structure or ground state is in some doubt; see the notes after the results.", "values": {"filled_shells": {"Ba 5p": {"electrons_per_atom": 5.9, "centre_eV": -11.24, "lower_mark_eV": -11.5, "upper_mark_eV": -10.7}, "Pt 5d": {"electrons_per_atom": 7.0, "centre_eV": -5.34, "lower_mark_eV": -6.4, "upper_mark_eV": -0.6}, "O 2p": {"electrons_per_atom": 5.1, "centre_eV": -2.38, "lower_mark_eV": -5.8, "upper_mark_eV": -0.8}}, "states_at_the_fermi_level_per_eV_per_atom": 0.31, "mean_states_per_eV_per_atom_in_ranges_from_the_fermi_level": {"−1.5 to 0 eV": 0.77, "−0.3 to 0 eV": 0.26, "0 to 0.3 eV": 0.46, "0 to 1.5 eV": 0.13}, "shares_at_the_fermi_level_percent": {"O 2p": 55, "Pt 5d": 34, "Ba 5d": 5, "Ca 3d": 2, "the rest": 4}, "states_at_the_fermi_level_per_eV_per_atom_of_its_element": {"Ba 5d": 0.07, "Ca 3d": 0.062, "Pt 5d": 1.05, "O 2p": 0.28}}, "structure": {"cell": {"a": 8.373}, "sites": [["Ba", "8c", 0.25, 0.25, 0.25], ["Ca", "4a", 0, 0, 0], ["Pt", "4b", 0.5, 0.5, 0.5], ["O", "24e", 0.268, 0, 0]], "relaxed_in": "r²SCAN", "starting_structure": "a calculated one from the Open Quantum Materials Database"}, "ground_state": {"method": "r²SCAN", "program": "our DFT code", "energy_above_hull_meV_per_atom": 0, "magnetic_order": "ferromagnetic"}, "notes_on_the_results": {"notes": ["Within 1.5 eV of the Fermi level the density of states, per eV and atom and averaged over about 0.1 eV, is highest (1.38) at −1.45 eV. It stays above half of that from −2.23 to −0.93 eV, which reaches beyond those 1.5 eV. Within 1.5 eV of the Fermi level it is lowest (0.000) at the upper end of that range.", "The remaining notes are on the crystal's structure and ground state.", "By the formula's charges, its Pt has four 5d electrons, and in an octahedron spin–orbit coupling usually leaves such an ion with no moment (J = 0). So the real crystal may well have no moments on Pt, and no order of them. In our tests K₂OsBr₆ and Ba₂YIrO₆ kept their moments even with the coupling, though both are really non-magnetic (Warzanowski et al., doi:10.1103/PhysRevB.108.125120, 2023; and Hammerath et al., arXiv:1707.06027, 2017)."]}, "run_times": {"this_property": ["Our DFT code, r²SCAN single point with density of states, 2 runs (10 atoms, 8×8×8 k-mesh, 14×14×14 k-mesh for the density of states, spin-polarised): 19 to 20 s each on 16 vCPUs (AMD EPYC).", "Of these, the runs added for the analysis of the shells (methods run: r²SCAN) used 5.1 vCPU-minutes.", "Of these, the runs added for the analysis of the Fermi level (methods run: r²SCAN) used 5.3 vCPU-minutes.", "A calculation may also rest on runs that weren't added for it."]}}